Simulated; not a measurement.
{"formula": "MgHf2Rh4Sn", "space_group": "R-3m", "property": "magnetic ground state among collinear orders", "method": {"name": "r²SCAN", "program": "dft", "known_error": "On metals with no moment on V to Ni or in an f shell in our tests, it told rightly whether a magnet has a net moment or is an antiferromagnet in 4 of 7, gave moments to 7 of 18 that have no magnetic order, and made weak magnets' moments several times too large. Its competing phases and elements may have used any of our builds. Put on one zero, their energies agreed within 0.13 meV per atom in nine of ten, but about one magnetic run in fifty ended in another state."}, "notes": ["The moments are spins alone, and a site's is that within a sphere whose radius is about 0.4 of its atom's shortest bond.", "A label such as Rh1 counts that element's sites, in the structure's order.", "The values with spin–orbit coupling rest on a further run, with no atom moved and the spins started along c. All the others leave it out."], "caution": "Some of these results are doubtful; see the notes after them.", "values": {"magnetic_order": "ferromagnetic", "kind_of_order_is_decided_in_this_method": false, "net_moment_μB_per_formula_unit": 0.92, "magnetisation_T": 0.082, "site_moments_μB": {"Rh1": 0.27, "Rh2": 0.17}, "spin_polarisation_at_fermi_level_percent": -6, "with_spin_orbit": {"sizes_of_spin_moments_μB": {"Rh": 0.0}, "net_spin_moment_μB_per_formula_unit": 0.0}, "without_it_on_the_same_k_points": {"sizes_of_spin_moments_μB": {"Rh": 0.12}, "net_spin_moment_μB_per_formula_unit": 0.48}, "list_of_orders": [{"order": "parallel spins (0.2 μB on only half of the Rh)", "energy_meV_per_magnetic_atom": 0}, {"order": "no moments", "energy_meV_per_magnetic_atom": 1.5}]}, "structure": {"cell": {"a": 4.519, "c": 22.198}, "sites": [["Mg", "3a", 0, 0, 0], ["Hf", "6c", 0, 0, 0.2517], ["Rh", "6c", 0, 0, 0.1238], ["Rh", "6c", 0, 0, 0.3741], ["Sn", "3b", 0, 0, 0.5]], "relaxed_in": "r²SCAN", "starting_structure": "a calculated one from the Alexandria database"}, "ground_state": {"method": "r²SCAN", "program": "dft", "energy_above_hull_meV_per_atom": 22}, "notes_on_the_results": {"notes": ["By their coarse meshes of k-points, the list's energies can be several meV off.", "The polarisation is averaged over about 0.1 eV, and is negative since it favours the minority spin.", "The magnetic order is undecided, since the lowest states are too close to rank with confidence. One of them has no moments, and the values are for another. DFT often gives a metal weak moments that the real one lacks, so this one's may not be real.", "This is the lowest state found from nine collinear starts. The list's distances and energies, per Rh, are from rougher runs with fewer k-points, on the structure relaxed from parallel spins. With the full k-points, and relaxed only where that promised a gain, the best other state lies 2.8 meV per Rh higher.", "Its states at the Fermi level have no value with spin–orbit coupling, since the ground state and the further runs with it and without it don't all have the same net moment, which may or may not be the coupling's doing.", "The moments vanish in a run with spin–orbit coupling, so the magnetic order that is given may exist only without it."]}}